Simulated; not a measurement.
{"formula": "Rh2TeO6", "space_group": "P4_2/mnm", "property": "lattice thermal conductivity", "of": {"temperature_K": 300}, "method": {"name": "harmonic phonons by finite displacements in r²SCAN", "program": "Our DFT code for the forces and phonopy 4.13 for the interpolation, with our own scripts for the force constants and sums", "known_error": "In our tests of r²SCAN, 11 of 136 crystals with a measured structure had an imaginary mode, and in 7 crystals whose lowest mode was at 20i to 73i cm⁻¹, VASP's lay within 9 cm⁻¹ of it."}, "notes": ["In a metal an imaginary mode can depend on the functional: in our test on a compound without moments, one of about 70i cm⁻¹ in r²SCAN was a real 75 in PBEsol.", "The k-points can move a metal's low modes far: in our tests a denser mesh raised one by half in one metal, and made a large imaginary one real in another.", "The values leave out spin–orbit coupling.", "The remaining notes are on the crystal's structure and ground state.", "The ground state's two gaps alone don't show whether spin–orbit coupling has inverted the bands."], "caution": "Some of these results are doubtful; see the notes after them.", "structure": {"cell": {"a": 4.585, "c": 9.327}, "sites": [["Rh", "4e", 0, 0, 0.3331], ["Te", "2a", 0, 0, 0], ["O", "4f", 0.3017, 0.3017, 0], ["O", "8j", 0.3094, 0.3094, 0.3373]], "relaxed_in": "r²SCAN", "starting_structure": "a calculated one from the Materials Project"}, "values": {"conductivity_W_per_m_K": null}, "ground_state": {"method": "r²SCAN", "program": "our DFT code", "energy_above_hull_meV_per_atom": 4, "magnetic_order": "none"}, "notes_on_the_results": {"notes": ["No conductivity was calculated, since the Boltzmann equation needs every phonon to be real.", "With so small a gap the electrons are smeared by 0.15 eV, as a metal's are, which can put some of them across it.", "There are imaginary modes at 2 of the 6 wavevectors that were calculated. The lowest calculated mode is 124i cm⁻¹ at Γ. It has 100% of its kinetic energy on O, and moves the atoms mostly perpendicular to c. O moves furthest. So the crystal, as calculated, would distort at 0 K, unless zero-point motion prevents it. Heat can make such a structure stable, which harmonic phonons can't show.", "The remaining notes are on the crystal's structure and ground state.", "In r²SCAN, a gap as narrow as this crystal's is often half the real one, or less."]}, "run_times": {"this_property": ["Our DFT code, r²SCAN single point (18 atoms, 256 k-points): 26 s on 4 vCPUs (AMD EPYC).", "Our DFT code, r²SCAN single point, 41 runs: from 17 s (18 atoms, 256 k-points) to 61 s (36 atoms, 128 k-points) on 16 vCPUs (AMD EPYC), summing to 29 min.", "phonopy, phonon spectrum and thermal properties from given force constants (18 atoms): 2 s on 4 vCPUs (AMD EPYC).", "phonopy, phonon density of states from given force constants (18 atoms): 2 s on 4 vCPUs (AMD EPYC).", "Together these used 7.7 vCPU-hours."]}}